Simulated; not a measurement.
{"formula": "Bi2Te3", "space_group": "R-3m", "property": "point defect", "of": {"defect": "I on Te's site", "site": ["Te", "6c", 0, 0, 0.2141]}, "method": {"name": "r²SCAN+rVV10 supercell at one k-point, searched from several starting structures in PBEsol, corrected for its size, and set against HSE06's band edges, with the energies of the states that are stable or nearly so from a larger supercell of 95 atoms", "program": "VASP 6.6.1, with our DFT code for the band edges and the permittivity, and pydefect 0.10.1 for the correction", "known_error": "Twenty donors' levels were 0.15 eV from measured ones on average, but the seven deeper than 0.1 eV were 0.4 off and the worst 1.4; formation energies were 0.5 eV off for Schottky and Frenkel pairs, nearly all in halides, and a like calculation of neutral oxygen vacancies was 0.8 eV off; those tests had no larger supercell."}, "notes": ["A DX centre isn't ruled out, since the search has missed that deep state of charge −1 in other such donors. Only the nearest neighbours are listed, so longer bonds may be left out. An element's sites are numbered in the order in which the structure lists them.", "The remaining notes are on the crystal's structure and ground state.", "The ground state's two gaps alone don't show whether spin–orbit coupling has inverted the bands.", "Without spin–orbit coupling, the gap in r²SCAN+rVV10 of a compound of Pb, Bi or Po can be far wider than the real one, as it is in PbTe and Bi₂Te₃.", "With spin–orbit coupling a gap in r²SCAN+rVV10 is usually too narrow, unless the bands are inverted, so it needn't be nearer the real one than the gap without."], "caution": "The crystal's structure or ground state is in some doubt; see the notes after the results.", "structure": {"cell": {"a": 4.393, "c": 31.468}, "sites": [["Bi", "6c", 0, 0, 0.3982], ["Te", "3a", 0, 0, 0], ["Te", "6c", 0, 0, 0.2141]], "relaxed_in": "r²SCAN+rVV10", "starting_structure": "a measured one from the Crystallography Open Database"}, "values": {"host_band_gap_eV": 0.85, "stable_charges": [1, 0], "further_charges_may_be_stable": true, "transition_levels": [{"charges": "+1/0", "above_valence_band_eV": 0.85, "below_conduction_band_eV": 0.0, "kind": "shallow donor"}], "formation_energy_with_fermi_level_at_valence_band_top_eV": {"+1": -0.01, "0": 0.84}, "formation_energy_with_fermi_level_in_mid_gap_eV": 0.41, "growth_for_these_energies": {"favours_the_defect": "most", "chemical_potentials_from_elements_at_0_K_eV": {"I": -1.06, "Te": -0.43}, "in_equilibrium_with": ["I₂ gas at 1000 K and 1 bar", "solid Bi₄Te₃ from the Materials Project"]}}, "ground_state": {"method": "r²SCAN+rVV10", "program": "our DFT code", "energy_above_hull_meV_per_atom": 0, "magnetic_order": "none"}, "notes_on_the_results": {"notes": ["Charges from +1 to −1 were calculated, in a supercell of 50 atoms whose images lie 11.6 Å apart. There, at one mean-value k-point, away from Γ, VASP relaxed 18 defect structures with PBEsol, and then, with r²SCAN+rVV10, the best at each charge that the defect held. A relaxation stops, often at its first step in the second functional, once it is predicted to gain under 4 meV more in the first or 8 meV in the second, and that gain is counted. One that runs out of steps may have up to 50 meV left. The size correction (after Kumagai and Oba) uses a static permittivity of 23 to 101 by axis. Each of two sites of Te had its own search through the charges. The numbers here are for the site Te2, on which the defect costs least in r²SCAN+rVV10, to within 0.05 eV, at a charge of +1.", "Aligned by the mean electrostatic potential, HSE06's valence-band top lies 0.15 eV below r²SCAN+rVV10's, and its conduction-band bottom 0.02 eV above r²SCAN+rVV10's, whose gap is 0.68 eV with the supercell's settings. These values leave out spin–orbit coupling, which narrows the ground state's gap by 0.63 eV. Unless it is said below, a deep level stays put while those edges move, so its depth changes by that edge's shift.", "With r²SCAN+rVV10, VASP also relaxed the states that are stable or nearly so in a larger supercell, of 95 atoms whose images lie 15.2 Å apart, and corrected them likewise. That changed their energies by −0.01 eV at +1. The results include those changes, while the structures and any other state's energy are the first cell's. Counting from the valence-band top, the first cell alone gave (+1/0) shallow, under 0.01 eV from the conduction-band bottom by a hydrogen-like model.", "The level (+1/0) is shallow: no deeper state of its electron was found by a search that began in PBEsol, and a hydrogen-like model with a calculated band mass of 0.18 free-electron masses binds it by under 0.01 eV.", "At a charge of +1, it has 3 Bi at 3.24 Å and 1 Te at 3.93 Å, where Te had 3 Bi at 3.06 Å and 1 Te at 3.92 Å.", "The levels on the other site are only for information, and are from r²SCAN+rVV10's energies in the first supercell, counted from HSE06's valence-band top. On Te1 it costs as much in mid-gap, and has (+1/0) shallow, under 0.01 eV from the conduction-band bottom by a hydrogen-like model.", "I₂ is taken as no richer than at 1000 K and 1 bar, and all else is at 0 K. With the Fermi level less than 0.01 eV above the valence-band top its energy is below zero, so it would form until it had pushed the Fermi level back.", "The remaining notes are on the crystal's structure and ground state.", "Learned potentials relaxed some other structures of this formula and put them higher, and DFT didn't calculate them, so one may still be lower."]}, "run_times": {"this_property": ["Our DFT code, r²SCAN single point, 2 runs (5 atoms): 4 s (64 k-points) and 5 s (338 k-points) on 4 vCPUs (AMD EPYC).", "Our DFT code, r²SCAN single point with band energies, 3 runs (5 atoms): from 5 s (144 k-points, bands at 23 k-points) to 10 s (144 k-points, bands at 94 k-points) on 4 vCPUs (AMD EPYC), summing to 21 s.", "Our DFT code, HSE06 single point with band energies (5 atoms, 100 k-points, bands at 6 k-points): 66 s on 16 vCPUs (AMD EPYC).", "Our DFT code, r²SCAN DFPT Γ-point phonons, permittivity and Born charges with their ground state (5 atoms, 338 k-points, 3,136-point k-mesh for the density and further k-points of its own for the field's response): 84 s on 16 vCPUs (AMD EPYC).", "pydefect, finite-size charge corrections, 17 runs: 2 to 3 s each on 4 vCPUs, summing to 39 s.", "Its runs, timed or not, include those on the perfect crystal, and any on an element, but not those behind its hull of competing phases."]}}